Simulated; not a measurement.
{"property": "hyperfine couplings of a paramagnetic defect, as ESR and ENDOR would see them", "host": "α-Al₂O₃", "formula": "Al2O3", "defect": "C on a site of O next to Zn on a site of Al", "symbol": "C_O–Zn_Al", "charge": 2, "spin_S": "1/2", "method": "Every coupling is calculated by DFT, and not measured, in the plane-wave PAW program VASP 6.6.1 (a patched build), with the tensors as in Szász, Hornos, Marsman and Gali (Phys. Rev. B 88, 075202). Each is under its method's name: the screened hybrid HSE06; DD-PBE0, an unscreened hybrid with a share of 1/ε∞ = 0.322 of exact exchange (with ε∞ from r²SCAN in our DFT code); the meta-GGA r²SCAN; or the GGA PBEsol. With less exact exchange a trapped carrier tends to spread further. The cell has 190 sites, on r²SCAN's lattice from our DFT code, with the Γ point alone, a cutoff of 400 eV and the PAW files Al_GW, C, O and Zn_GW. The starting structure and the spin came from an earlier search over sites, shapes and spins, in r²SCAN and HSE06 in our DFT code. HSE06 relaxed it at that spin, aiming at forces under 0.05 eV/Å. Each method was then made self-consistent at that one structure and spin, from HSE06's orbitals. The contact term includes VASP's perturbative term for the core's polarisation at C and O, which VASP finds with a GGA's potential in every method. It leaves out the frozen core's polarisation at Al and Zn. The calculation is scalar-relativistic, with no spin–orbit coupling, and so has no g shift and no orbital term. It has no vibrations either. Nuclear spins, moments and abundances are from EasySpin's table, after Stone (IAEA INDC(NDS)-0658 and 0650). For Zn the quadrupole moment is from Stone's later table (INDC(NDS)-0833).", "lab_check": "For nuclei other than transition-metal guests' own, the method passed its check against 73 measured couplings of 45 centres: HSE06's median error in a coupling's size was 7%, with 65 within 30%. DD-PBE0's was 7%, r²SCAN's 10% and PBEsol's 19%. HSE06's median error in 16 measured quadrupole couplings' sizes was 8%, and 58 of 71 centres had the point group of their source's model. Signs weren't checked, and many of the measured values were read from abstracts or from others' tables. Another 8 measured centres have no finished calculation.", "known_error": "In tests in HSE06 on a few centres, the largest coupling of the atom with the most spin changed by up to 7% in a cell twice as large (5 centres, in SiC, AlN, Si₃N₄ and HfO₂), by up to 3% with a higher cutoff and finer grids (9 centres), and by under 1% when relaxed further (10). In the first two of those tests, weaker couplings changed by up to 11% and 6%. All of those were at the Γ point. For five more centres in smaller cells of InGaZnO₄, In₂O₃ and ZnO, three of them at a mean-value point, the higher cutoff and finer grids changed none by over 4%. In narrower gaps the spin reaches further, and the errors are larger: for Se⁺ in Si, in PBEsol, 512 sites on a mesh changed the nearest Si's coupling by about 20%, and a weaker one by over a factor of two. Each PAW file was tested on a few small radicals or free ions, against all-electron X2C in PySCF in the same functional, with the coupling's operator by our own code. Each isotope below has VASP's error in a for the worst test with s-like spin, and for the worst with pure p or d spin, whose a comes from polarisation alone, where there was such a test. Those errors are percentages of the all-electron HSE06 value, and a positive one lies on the side away from zero. With p or d spin, much of r²SCAN's and PBEsol's difference from HSE06 in a is this error in the core's treatment, so b and the atoms' spins compare the functionals more fairly. The field gradients weren't tested in that way. Quadrupole couplings of B, Zn, Ga, Ge and In may be somewhat off. Searching 61 defects again, with three times the random moves, found a lower state at 7 of their 183 stable charges (4%).", "definitions": "Couplings are for H = S·A·I, with the state's whole spin S, and include the sign of the isotope's magnetic moment. The isotropic part a is the contact term. The axial part b is half of the dipolar principal value of largest size, so an axial tensor has a + 2b along its axis and a − b across it. At g = 2, 28.0 MHz splits a line by 1 mT. Vzz is the electric field gradient's principal value of largest size, and η is |Vxx − Vyy|/|Vzz|. In the methods other than HSE06, b and Vzz are from the principal values whose axes lie nearest to HSE06's. An atom's spin is the net spin, in electrons, of all the space that is nearer to it than to any other atom, so a vacancy's is shared among its neighbours. The parts by angular momentum are those within its PAW sphere, which misses much of a diffuse orbital and can take in some of a neighbour's. Places are in Å from the defect's middle. They and the axes are in the Cartesian frame of the primitive cell below. A small v is a vacancy.", "notes": ["The quadrupole coupling of Al may be somewhat too small, through its PAW file."], "structure_in_HSE06": {"in_words": "One Zn lies on a 6-fold site of Al, with 5 O at 1.85 to 2.29 Å and 1 C at 2.11 Å. One C lies between the sites, with 2 O at 1.41 to 1.42 Å, 1 Zn at 2.11 Å and 1 Al at 2.18 Å. A 4-fold site of O is empty, 1.84 Å from the Zn and 1.29 Å from the C. Those two atoms are 2.11 Å apart. Of the host's other atoms, these have drawn apart: O–Al from 1.97 to 2.67 Å.", "atoms_as_element_x_y_z_spin": ["Zn 0.80 -0.96 -0.04 0.05", "C -0.78 0.37 -0.49 0.60", "O -0.98 -0.68 -1.42 0.08", "O -0.87 1.54 -1.30 0.07", "O 2.55 -1.01 0.57 0.00", "O -0.34 -2.37 0.58 0.00", "Al -1.84 0.42 1.40 0.03", "Al 0.94 1.87 -0.84 0.02", "O 1.44 -2.14 -1.69 0.00", "Al 0.75 1.95 1.98 0.00", "O 1.50 0.42 -1.74 0.04", "Al -1.82 0.46 -2.65 0.00", "O 0.00 3.00 0.54 0.00", "O 2.14 1.80 0.54 0.01", "O -2.53 -1.09 0.60 0.04", "O -0.94 1.71 2.63 0.00"]}, "spin_on_all_atoms_by_element": {"HSE06": {"Al": 0.07, "C": 0.6, "O": 0.28, "Zn": 0.05}, "DD-PBE0": {"Al": 0.07, "C": 0.61, "O": 0.27, "Zn": 0.05}, "r²SCAN": {"Al": 0.06, "C": 0.6, "O": 0.29, "Zn": 0.05}, "PBEsol": {"Al": 0.08, "C": 0.54, "O": 0.33, "Zn": 0.05}}, "isotopes": {"¹³C": {"I": "1/2", "γ/2π_MHz/T": 10.708, "natural_abundance_percent": 1.07, "tests_on_radicals": {"with s-like spin": {"all_electron_a_in_HSE06_MHz": 288, "VASP's_error_percent": {"HSE06": 1, "r²SCAN": 9, "PBEsol": 5}}, "with pure p spin": {"all_electron_a_in_HSE06_MHz": 83.2, "VASP's_error_percent": {"HSE06": 5, "r²SCAN": 40, "PBEsol": 19}}, "VASP's_error_in_b_in_HSE06_percent": 3}}, "⁶⁷Zn": {"I": "5/2", "γ/2π_MHz/T": 2.669, "Q_barn": 0.122, "natural_abundance_percent": 4.1, "tests_on_radicals": {"with s-like spin": {"all_electron_a_in_HSE06_MHz": 577, "VASP's_error_percent": {"HSE06": -2, "r²SCAN": -1, "PBEsol": 0}}, "VASP's_error_in_b_in_HSE06_percent": 3}}, "¹⁷O": {"I": "5/2", "γ/2π_MHz/T": -5.774, "Q_barn": -0.0256, "natural_abundance_percent": 0.038, "tests_on_radicals": {"with s-like spin": {"all_electron_a_in_HSE06_MHz": -275, "VASP's_error_percent": {"HSE06": 3, "r²SCAN": 15, "PBEsol": 6}}, "with pure p spin": {"all_electron_a_in_HSE06_MHz": -58.8, "VASP's_error_percent": {"HSE06": 5, "r²SCAN": 69, "PBEsol": 19}}, "VASP's_error_in_b_in_HSE06_percent": 2}}, "²⁷Al": {"I": "5/2", "γ/2π_MHz/T": 11.103, "Q_barn": 0.1466, "natural_abundance_percent": 100.0, "tests_on_radicals": {"with s-like spin": {"all_electron_a_in_HSE06_MHz": 640, "VASP's_error_percent": {"HSE06": -1, "r²SCAN": -5, "PBEsol": 0}}, "with pure p spin": {"all_electron_a_in_HSE06_MHz": -118, "VASP's_error_percent": {"HSE06": 4, "r²SCAN": 11, "PBEsol": -4}}, "VASP's_error_in_b_in_HSE06_percent": 0}}}, "about_the_shells": "No symmetry was imposed on the runs. The approximate point group has those of the crystal's operations that keep the nearby atoms within 0.07 Å (0.2 Å in a flexible network, if its bonds match), and the main spins and their couplings within 15%, in HSE06 or on a mesh if one was run. Spins and tensors are averaged over it, since the supercell and its k-point often have less symmetry than the defect. Where they split like nuclei by more than that, the group found is too low. A shell is the nuclei of one element that lie about as far from the defect's middle and whose principal values match within about 5% of the largest, by symmetry or by chance. Its values are their mean, and its place, neighbours and axis are those of one of them. Only the defect's own atoms, those with the most spin and the most strongly coupled are given, and none that lies nearly as close to the defect's image in the next cell. The values are for one frozen structure, whose spin can be gathered on fewer atoms than ESR finds. A real centre that hops or tunnels between like distortions shows their average, and one on another of the host's sites may differ.", "approximate_point_group": "C1", "shells": [{"nucleus": "¹³C", "count": 1, "role": "the defect's own and the one with the most spin in HSE06", "place_Å": "-0.78 0.37 -0.49", "neighbours": "2 O at 1.41 to 1.42 Å, 1 Zn at 2.11 Å and 1 Al at 2.18 Å", "spin_on_each_atom": {"HSE06": 0.602, "DD-PBE0": 0.614, "r²SCAN": 0.599, "PBEsol": 0.544}, "spin_in_its_sphere_in_HSE06": {"s": 0.027, "p": 0.356}, "isotropic_a_MHz": {"HSE06": 109, "DD-PBE0": 117, "r²SCAN": 165, "PBEsol": 83.4}, "core's_part_of_a_in_HSE06_MHz": -80.3, "axial_b_MHz": {"HSE06": 70.8, "DD-PBE0": 72.1, "r²SCAN": 73.7, "PBEsol": 63.0}, "principal_values_in_HSE06_MHz": [251, 39.8, 36.9], "axis_of_b_in_HSE06": "0.96 -0.03 -0.27"}, {"nucleus": "⁶⁷Zn", "count": 1, "role": "the defect's own", "place_Å": "0.80 -0.96 -0.04", "from_the_nearest_atom_with_the_most_spin_Å": 2.11, "neighbours": "3 O at 1.85 to 2.13 Å and 1 C at 2.11 Å", "spin_on_each_atom": {"HSE06": 0.047, "DD-PBE0": 0.046, "r²SCAN": 0.046, "PBEsol": 0.052}, "spin_in_its_sphere_in_HSE06": {"s": 0.011, "p": 0.018, "d": 0.012}, "isotropic_a_MHz": {"HSE06": 48.0, "DD-PBE0": 47.5, "r²SCAN": 44.6, "PBEsol": 53.3}, "axial_b_MHz": {"HSE06": 4.9, "DD-PBE0": 4.86, "r²SCAN": 5.01, "PBEsol": 5.15}, "principal_values_in_HSE06_MHz": [57.8, 44.1, 42.2], "axis_of_b_in_HSE06": "-0.48 0.88 -0.06", "quadrupole_coupling_eQVzz/h_MHz": {"HSE06": -23.9, "DD-PBE0": -24.2, "r²SCAN": -23.5, "PBEsol": -22.9}, "η_in_HSE06": 0.84}, {"nucleus": "¹⁷O", "count": 1, "place_Å": "-0.98 -0.68 -1.42", "from_the_nearest_atom_with_the_most_spin_Å": 1.41, "neighbours": "1 C at 1.41 Å and 2 Al at 1.88 to 1.98 Å", "spin_on_each_atom": {"HSE06": 0.08, "DD-PBE0": 0.079, "r²SCAN": 0.079, "PBEsol": 0.085}, "spin_in_its_sphere_in_HSE06": {"s": 0.001, "p": 0.057}, "isotropic_a_MHz": {"HSE06": -10.3, "DD-PBE0": -11.5, "r²SCAN": -17.2, "PBEsol": -3.84}, "core's_part_of_a_in_HSE06_MHz": 10.9, "axial_b_MHz": {"HSE06": -15.5, "DD-PBE0": -15.5, "r²SCAN": -14.7, "PBEsol": -15.4}, "principal_values_in_HSE06_MHz": [-41.3, 5.94, 4.54], "axis_of_b_in_HSE06": "0.98 -0.11 -0.14", "quadrupole_coupling_eQVzz/h_MHz": {"HSE06": -7.92, "DD-PBE0": -8.03, "r²SCAN": -7.98, "PBEsol": -7.4}, "η_in_HSE06": 0.14}, {"nucleus": "¹⁷O", "count": 1, "place_Å": "-0.87 1.54 -1.30", "from_the_nearest_atom_with_the_most_spin_Å": 1.42, "neighbours": "1 C at 1.42 Å and 3 Al at 1.90 to 2.16 Å", "spin_on_each_atom": {"HSE06": 0.073, "DD-PBE0": 0.072, "r²SCAN": 0.073, "PBEsol": 0.076}, "spin_in_its_sphere_in_HSE06": {"s": 0.001, "p": 0.05}, "isotropic_a_MHz": {"HSE06": -9.45, "DD-PBE0": -10.5, "r²SCAN": -17.5, "PBEsol": -3.72}, "core's_part_of_a_in_HSE06_MHz": 9.57, "axial_b_MHz": {"HSE06": -13.9, "DD-PBE0": -13.9, "r²SCAN": -13.2, "PBEsol": -13.6}, "principal_values_in_HSE06_MHz": [-37.2, 5.2, 3.62], "axis_of_b_in_HSE06": "0.97 -0.06 -0.24", "quadrupole_coupling_eQVzz/h_MHz": {"HSE06": -7.77, "DD-PBE0": -7.86, "r²SCAN": -7.81, "PBEsol": -7.33}, "η_in_HSE06": 0.46}, {"nucleus": "¹⁷O", "count": 1, "place_Å": "1.50 0.42 -1.74", "from_the_nearest_atom_with_the_most_spin_Å": 2.59, "neighbours": "3 Al at 1.79 to 1.91 Å", "spin_on_each_atom": {"HSE06": 0.042, "DD-PBE0": 0.04, "r²SCAN": 0.045, "PBEsol": 0.05}, "spin_in_its_sphere_in_HSE06": {"s": 0.002, "p": 0.034}, "isotropic_a_MHz": {"HSE06": -18.4, "DD-PBE0": -19.0, "r²SCAN": -20.8, "PBEsol": -15.8}, "core's_part_of_a_in_HSE06_MHz": 5.58, "axial_b_MHz": {"HSE06": -7.21, "DD-PBE0": -7.01, "r²SCAN": -7.72, "PBEsol": -8.06}, "principal_values_in_HSE06_MHz": [-32.8, -11.4, -10.9], "axis_of_b_in_HSE06": "-0.37 -0.25 0.90", "quadrupole_coupling_eQVzz/h_MHz": {"HSE06": 2.64, "DD-PBE0": 2.67, "r²SCAN": 2.47, "PBEsol": 2.35}, "η_in_HSE06": 0.59}, {"nucleus": "²⁷Al", "count": 1, "place_Å": "-1.84 0.42 1.40", "from_the_nearest_atom_with_the_most_spin_Å": 2.18, "neighbours": "5 O at 1.84 to 1.99 Å and 1 C at 2.18 Å", "spin_on_each_atom": {"HSE06": 0.028, "DD-PBE0": 0.028, "r²SCAN": 0.025, "PBEsol": 0.03}, "spin_in_its_sphere_in_HSE06": {"s": 0.002, "p": 0.009, "d": 0.008}, "isotropic_a_MHz": {"HSE06": 17.5, "DD-PBE0": 16.8, "r²SCAN": 13.7, "PBEsol": 25.1}, "axial_b_MHz": {"HSE06": 5.85, "DD-PBE0": 5.91, "r²SCAN": 5.33, "PBEsol": 5.59}, "principal_values_in_HSE06_MHz": [29.2, 11.8, 11.5], "axis_of_b_in_HSE06": "-0.54 -0.03 0.84", "quadrupole_coupling_eQVzz/h_MHz": {"HSE06": 5.18, "DD-PBE0": 5.23, "r²SCAN": 4.96, "PBEsol": 5.05}, "η_in_HSE06": 0.1}, {"nucleus": "¹⁷O", "count": 1, "place_Å": "-2.53 -1.09 0.60", "from_the_nearest_atom_with_the_most_spin_Å": 2.53, "neighbours": "4 Al at 1.83 to 1.98 Å", "spin_on_each_atom": {"HSE06": 0.035, "DD-PBE0": 0.034, "r²SCAN": 0.038, "PBEsol": 0.042}, "spin_in_its_sphere_in_HSE06": {"s": 0.002, "p": 0.029}, "isotropic_a_MHz": {"HSE06": -13.9, "DD-PBE0": -14.5, "r²SCAN": -15.5, "PBEsol": -11.7}, "core's_part_of_a_in_HSE06_MHz": 4.79, "axial_b_MHz": {"HSE06": -6.35, "DD-PBE0": -6.19, "r²SCAN": -6.87, "PBEsol": -7.0}, "principal_values_in_HSE06_MHz": [-26.6, -7.63, -7.5], "axis_of_b_in_HSE06": "0.60 0.76 -0.24", "quadrupole_coupling_eQVzz/h_MHz": {"HSE06": 2.79, "DD-PBE0": 2.82, "r²SCAN": 2.68, "PBEsol": 2.55}, "η_in_HSE06": 0.2}, {"nucleus": "¹⁷O", "count": 1, "place_Å": "-2.65 1.86 0.56", "from_the_nearest_atom_with_the_most_spin_Å": 2.62, "neighbours": "4 Al at 1.84 to 1.97 Å", "spin_on_each_atom": {"HSE06": 0.027, "DD-PBE0": 0.027, "r²SCAN": 0.028, "PBEsol": 0.031}, "spin_in_its_sphere_in_HSE06": {"s": 0.001, "p": 0.021}, "isotropic_a_MHz": {"HSE06": -10.9, "DD-PBE0": -11.4, "r²SCAN": -12.1, "PBEsol": -8.87}, "core's_part_of_a_in_HSE06_MHz": 3.53, "axial_b_MHz": {"HSE06": -4.79, "DD-PBE0": -4.72, "r²SCAN": -5.1, "PBEsol": -5.05}, "principal_values_in_HSE06_MHz": [-20.5, -6.19, -6.02], "axis_of_b_in_HSE06": "-0.59 0.79 0.17", "quadrupole_coupling_eQVzz/h_MHz": {"HSE06": 2.22, "DD-PBE0": 2.23, "r²SCAN": 2.12, "PBEsol": 2.05}, "η_in_HSE06": 0.71}], "agreement_between_methods": {"about": "Each is against HSE06. The overlap is 1 − Σ|s − s′|/Σ(|s| + |s′|) over all atoms, and is 1 where their spins are the same. The counts and the mean are over the shells above that have a principal value of 5 MHz or more in HSE06, and the mean is of the changes' sizes, in the principal value whose axis lies nearest to that of HSE06's largest.", "DD-PBE0": {"overlap_of_the_atoms'_spins": 0.99, "shells_with_the_same_sign_of_a": "8 of 8", "same_strongest_shell": true, "mean_change_in_the_largest_principal_value_percent": 2}, "r²SCAN": {"overlap_of_the_atoms'_spins": 0.99, "shells_with_the_same_sign_of_a": "8 of 8", "same_strongest_shell": true, "mean_change_in_the_largest_principal_value_percent": 13}, "PBEsol": {"overlap_of_the_atoms'_spins": 0.94, "shells_with_the_same_sign_of_a": "8 of 8", "same_strongest_shell": true, "mean_change_in_the_largest_principal_value_percent": 12}}, "host_crystal": {"space_group": "R-3c", "primitive_cell_Å": ["-4.7596 0.0000 0.0000", "2.3798 -4.1219 0.0000", "-2.3798 1.3740 4.3321"], "supercell_matrix": [[-2, -3, -1], [0, 2, -1], [3, 0, -1]], "nearest_image_Å": 12.7}, "run_times": ["a rough start in PBEsol or PBEsol+U, an HSE06 relaxation, and the couplings in HSE06 and then in the three other methods, in VASP (190 atoms): 6,624 s on 16 vCPUs (AMD EPYC)."]}